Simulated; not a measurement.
{"formula": "C12H8N2O7S", "space_group": "Cc", "property": "Bader charges", "method": {"name": "r²SCAN+rVV10, with Bader's analysis of the density", "program": "our DFT code", "known_error": "In our tests on over 100 crystals, our DFT code's and VASP's mean charges of an element differed by 0.01 e in the median, and by about 0.3 e at most, in perchlorates, where our DFT code's match a calculation with all the electrons."}, "notes": ["Sites are numbered by element in the order of the structure's list, and are given only where an element's atoms differ by 0.05 e or more.", "A Bader charge is not an oxidation state: in a salt it's usually smaller, and in an alloy it also counts how the atoms share the space.", "Our own script averages the atoms' charges, and gives any maximum of the density on a bond between two like atoms of a non-metal or metalloid to those atoms.", "The remaining notes are on the crystal's structure and ground state.", "In a crystal of molecules, the gap in r²SCAN+rVV10 was typically 35 to 45% narrower than by G₀W₀ in our tests."], "values": {"mean_charges_e": {"C": 0.08, "H": 0.13, "O": -0.85, "N": 0.37, "S": 3.25}, "charges_of_unlike_sites_e": {"C1": 0.24, "C2": 0.03, "C3": 0.0, "C4": 0.41, "C5": 0.05, "C6": 0.03, "C7": -0.19, "C8": 0.03, "C9": 0.25, "C10": 0.03, "C11": 0.02, "C12": 0.02, "O1": -0.49, "O2": -0.49, "O3": -0.51, "O4": -1.25, "O5": -0.48, "O6": -1.37, "O7": -1.37}, "mean_basin_volumes_Å3": {"C": 10.4, "H": 5.8, "O": 16.5, "N": 6.9, "S": 5.4}}, "structure": {"cell": {"a": 7.862, "b": 8.682, "c": 18.387, "beta": 94.72}, "sites": [["C", "4a", 0, 0.0315, 0], ["C", "4a", 0.0098, 0.4356, 0.3205], ["C", "4a", 0.1027, 0.3163, 0.0534], ["C", "4a", 0.119, 0.2437, 0.2445], ["C", "4a", 0.1332, 0.0374, 0.0542], ["C", "4a", 0.1482, 0.3697, 0.2902], ["C", "4a", 0.1829, 0.1823, 0.0799], ["C", "4a", 0.3194, 0.2493, 0.7556], ["C", "4a", 0.3487, 0.1271, 0.8036], ["C", "4a", 0.4159, 0.3374, 0.4726], ["C", "4a", 0.4574, 0.3151, 0.7254], ["C", "4a", 0.4686, 0.1946, 0.4997], ["H", "4a", 0.0265, 0.4671, 0.8572], ["H", "4a", 0.1443, 0.4274, 0.0747], ["H", "4a", 0.1941, 0.0668, 0.5753], ["H", "4a", 0.1919, 0.2937, 0.7434], ["H", "4a", 0.2767, 0.4118, 0.3033], ["H", "4a", 0.3119, 0.3474, 0.4307], ["H", "4a", 0.4062, 0.0913, 0.4782], ["H", "4a", 0.4415, 0.4145, 0.6902], ["O", "4a", 0.0225, 0.2337, 0.4948], ["O", "4a", 0.0642, 0.1274, 0.8249], ["O", "4a", 0.2251, 0.0492, 0.3771], ["O", "4a", 0.2571, 0.1594, 0.2224], ["O", "4a", 0.3254, 0.3767, 0.924], ["O", "4a", 0.4035, 0.3564, 0.1528], ["O", "4a", 0.469, 0.0769, 0.1462], ["N", "4a", 0.2032, 0.0644, 0.8376], ["N", "4a", 0.446, 0.3806, 0.9706], ["S", "4a", 0.3486, 0.1993, 0.1496]], "relaxed_in": "r²SCAN+rVV10", "starting_structure": "a measured one from the Crystallography Open Database"}, "ground_state": {"method": "r²SCAN+rVV10", "program": "our DFT code", "energy_above_hull_meV_per_atom": 466, "magnetic_order": "none"}, "notes_on_the_results": {"notes": ["The basins leave out 2% of the cell, where the density is under 0.001 electrons per bohr³."]}, "run_times": {"this_property": ["Our DFT code, r²SCAN+rVV10 single point with Bader charges (60 atoms, 72 k-points): 41 s on 16 vCPUs (AMD EPYC)."]}}